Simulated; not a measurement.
{"formula": "TlCeTe2", "space_group": "R-3m", "property": "orbital make-up of the electronic states", "method": {"name": "r²SCAN+rVV10, with Löwdin's projections of the states", "program": "our DFT code", "known_error": "In our tests on 61 crystals, our DFT code and VASP agreed within 0.05 eV on a centre and 1 point on a share nine times in ten, but another choice of orbitals often changes a share by 10 to 60% of itself, and typically moves a centre by 0.1 eV, or by 0.3 for an early metal's d and 0.7 for a metal's p."}, "notes": ["Our DFT code projects the states on free atoms' orbitals, made orthogonal by Löwdin's method, and our own script averages over energy, so counts and shares are approximate.", "A shell's centre is the mean energy of the middle 80% of its filled states, over all its element's atoms, and its marks are the means around their 10% and 90% points. Its count includes its share of the bonds, so a formally empty shell has one too.", "The shares of the highest filled and the lowest empty state are means over any states that are degenerate with them. Those within 0.3 eV can differ, since a flatter band nearby can outweigh that state.", "The rest of the states lies in shells that aren't named, such as most elements' outer s, or in no orbital, as between the atoms. Most metals' empty p shells aren't projected on, so their neighbours' counts and shares take in part of that weight.", "The d shell of Ce is wide enough to take in part of the neighbours' states, so its weight in the filled states can be too high.", "These states are calculated without spin–orbit coupling, which would split Ce 4f, Te 5p and Tl 6p.", "The remaining notes are on the crystal's structure and ground state.", "r²SCAN leaves the 4f electron of trivalent Ce at the Fermi level, which can make an insulator a metal. A partly filled 4f shell has several states in r²SCAN, and a calculation can end in one that is up to 0.1 eV per atom above the lowest.", "r²SCAN+rVV10 can choose the wrong magnetic order, or give one to a crystal that really has none."], "caution": "The crystal's structure or ground state is in some doubt; see the notes after the results.", "structure": {"cell": {"a": 4.591, "c": 24.121}, "sites": [["Tl", "3a", 0, 0, 0], ["Ce", "3b", 0, 0, 0.5], ["Te", "6c", 0, 0, 0.2411]], "relaxed_in": "r²SCAN+rVV10", "starting_structure": "a calculated one from the Open Quantum Materials Database"}, "values": {"filled_shells": {"Tl 6s": {"electrons_per_atom": 1.9, "centre_eV": -4.94, "lower_mark_eV": -5.9, "upper_mark_eV": -1.3}, "Tl 6p": {"electrons_per_atom": 1.0, "centre_eV": null, "lower_mark_eV": null, "upper_mark_eV": -1.7}, "Ce 5d": {"electrons_per_atom": 1.8, "centre_eV": null, "lower_mark_eV": null, "upper_mark_eV": -1.4}, "Ce 4f": {"electrons_per_atom": 1.2, "centre_eV": -0.14, "lower_mark_eV": -1.4, "upper_mark_eV": 0.0}, "Te 5s": {"electrons_per_atom": 1.7, "centre_eV": -10.63, "lower_mark_eV": -11.3, "upper_mark_eV": -9.7}, "Te 5p": {"electrons_per_atom": 4.5, "centre_eV": -2.14, "lower_mark_eV": -3.7, "upper_mark_eV": -1.2}}, "shares_within_0.3_eV_of_the_valence_band_top_percent": {"Ce 4f": 98, "Te 5p": 1}, "shares_within_0.3_eV_of_the_conduction_band_bottom_percent": {"Ce 4f": 91, "Ce 5d": 4, "Te 5p": 2, "Tl 6p": 1, "the rest": 1}, "shares_of_the_highest_filled_state_percent": {"Ce 4f": 100}, "shares_of_the_lowest_empty_state_percent": {"Ce 4f": 92, "Ce 5d": 5, "Tl 6p": 1, "the rest": 1}}, "ground_state": {"method": "r²SCAN+rVV10", "program": "our DFT code", "energy_above_hull_meV_per_atom": 0, "magnetic_order": "antiferromagnetic"}, "notes_on_the_results": {"notes": ["Part of Tl 6p lies far down, among the s bands, which pull its lower mark down to −10.7 eV, and can pull its centre too, which comes out at −3.86 eV, so neither is given as a value.", "Part of Ce 5d lies far down, among the s bands, which pull its lower mark down to −9.2 eV, and can pull its centre too, which comes out at −2.79 eV, so neither is given as a value.", "Energies are from the valence-band top, and states are counted down to −12 eV, or −17 for Tl 6s, Tl 6p, Ce 5d, Te 5s and Te 5p. A shell may have gaps between its marks, so its centre is a mean and needn't be a level. Weight in a distant band can pull a mark far out, and the centre too.", "The remaining notes are on the crystal's structure and ground state.", "Beside the open 4f shell of trivalent Ce, the gap in r²SCAN+rVV10 usually opens at the 4f levels, and one of this size was typically a third of HSE06's in our tests."]}, "run_times": {"this_property": ["Our DFT code, r²SCAN+rVV10 single point with density of states (8 atoms, 196 k-points, 1,183-point k-mesh for the density of states, spin-polarised): 60 s on 16 vCPUs (AMD EPYC)."]}}